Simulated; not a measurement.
{"material": "amorphous B₅₇Si₄₃ oxide", "nominal_atomic_percent": {"B": 20.99, "O": 63.17, "Si": 15.84}, "how_its_cells_were_made": "The learned potential PET-MAD-S 1.6 cooled 6 melts of about 101 atoms (starting temperature 3800 to 4500 K) at 110 to 120 K/ps, with its pressure corrected to DFT's, to 45% of their starting temperature, and then to 300 K in a few ps. VASP, in r²SCAN+rVV10 without spin, then relaxed each glass's atoms and volume at 0 K. Springs kept the hot anions from pairing. So fast a quench leaves more disorder than a real glass has, and the composition may really crystallise or unmix.", "caution": "Some of these results are doubtful; see the notes after them.", "cell": "Number 3 of 6. One cell's values scatter about the glass's.", "atoms_in_the_cell": {"B": 22, "O": 65, "Si": 16}, "structure": {"method": "A learned potential's quench, last relaxed in r²SCAN+rVV10 by our DFT code.", "cubic_cell_side_angstrom": 11.229, "positions_angstrom": {"B": [[10.05, 9.22, 2.1], [0.19, 7.42, 0.35], [10.11, 5.14, 5.66], [6.19, 0.2, 10.53], [3.33, 3.08, 10.69], [10.93, 10.04, 6.21], [11.17, 1.51, 0.13], [2.24, 2.52, 4.9], [5.26, 1.0, 2.86], [3.38, 10.79, 1.78], [5.85, 7.37, 1.11], [1.26, 8.69, 4.93], [4.39, 1.9, 8.72], [8.33, 10.55, 9.48], [9.95, 5.59, 0.88], [1.51, 3.85, 0.76], [3.96, 0.74, 4.92], [8.24, 9.87, 3.42], [0.79, 6.29, 4.42], [9.82, 9.16, 10.9], [6.6, 8.0, 3.35], [9.59, 5.53, 9.52]], "O": [[1.54, 7.46, 0.19], [3.7, 2.13, 9.79], [9.4, 5.5, 10.86], [9.31, 6.15, 6.12], [10.95, 0.5, 3.07], [9.34, 9.38, 0.94], [6.38, 1.59, 2.36], [0.49, 7.59, 4.7], [8.38, 11.21, 3.63], [7.13, 9.27, 6.15], [8.52, 5.76, 8.71], [0.42, 0.3, 0.52], [11.06, 1.88, 10.06], [11.08, 2.0, 7.5], [11.12, 5.33, 4.76], [8.21, 2.59, 0.72], [0.95, 2.78, 5.23], [5.95, 3.8, 1.07], [5.96, 1.46, 11.01], [2.92, 3.41, 4.12], [4.6, 0.08, 2.06], [2.29, 2.78, 0.31], [5.15, 10.57, 10.23], [6.14, 7.46, 4.5], [2.81, 10.0, 7.3], [7.02, 9.31, 3.31], [9.38, 9.09, 3.26], [6.83, 6.77, 6.93], [5.32, 6.3, 0.45], [3.94, 4.29, 10.79], [9.59, 4.66, 1.82], [8.89, 8.15, 7.74], [9.48, 9.92, 9.85], [10.79, 6.61, 1.27], [0.63, 9.87, 5.21], [1.72, 0.64, 8.77], [0.13, 10.27, 7.48], [4.26, 10.67, 5.22], [5.0, 1.6, 7.7], [8.07, 10.66, 8.15], [2.23, 11.15, 2.45], [2.82, 1.36, 5.36], [4.7, 8.38, 6.52], [1.52, 9.1, 9.31], [4.83, 1.38, 4.08], [1.38, 4.11, 2.08], [9.94, 1.34, 5.33], [7.49, 11.04, 10.42], [9.91, 3.87, 6.11], [3.76, 8.19, 10.08], [10.81, 5.29, 8.94], [3.3, 9.87, 0.77], [10.77, 2.44, 1.05], [3.84, 4.96, 2.19], [0.98, 4.7, 11.06], [9.19, 2.45, 3.14], [6.55, 7.17, 2.26], [9.6, 9.96, 5.98], [0.21, 9.39, 2.06], [1.98, 5.94, 3.84], [2.61, 8.61, 5.01], [1.54, 3.5, 8.81], [10.66, 8.12, 10.67], [1.98, 6.31, 9.17], [5.66, 8.63, 0.63]], "Si": [[8.4, 6.65, 7.36], [1.08, 4.95, 9.46], [6.18, 7.96, 6.04], [4.77, 4.85, 0.87], [4.48, 9.32, 11.01], [9.6, 1.03, 3.79], [2.2, 7.77, 9.94], [0.8, 2.0, 8.78], [0.68, 10.96, 2.04], [1.56, 10.33, 8.24], [10.8, 2.52, 6.02], [3.59, 9.44, 6.02], [9.42, 3.07, 1.67], [8.45, 9.54, 7.04], [2.53, 4.61, 3.1], [6.63, 2.35, 0.96]]}}, "density": {"method": "The volume that VASP's r²SCAN+rVV10 gave after the learned potential's quench.", "known_error": "It was 4% from the measured density (root mean square) in 45 oxide glasses and dense films.", "g_per_cm3": 2.03}, "thermal_conductivity": {"method": "Calculated by the harmonic theory of Allen and Feldman, in r²SCAN+rVV10 without spin, by our plane-wave PAW DFT code. That relaxed the cell's atoms again at its volume, to 0.003 eV/Å, and found its force constants by perturbation theory, at 500 eV and Γ. They were interpolated to 4×4×4 wavevectors, with the long-ranged forces of the Born charges. A mode's diffusivity sums its couplings to the others by the heat flux, and we gave that sum's delta function a Gaussian's standard deviation of 1.8 meV, which is four spacings of the lower half of the modes. The modes have Bose–Einstein statistics, and the structure is frozen at every temperature. Anharmonicity, the long free paths of sound waves, any electrons' heat and a film's interfaces are left out.", "known_error": "It usually reads low, and it failed its check on films. For about 55 bulk oxide glasses at room temperature, it gave a median 0.8 of the measured value, and 0.65 to 1.1 for eight in ten. About a quarter of those were measured as diffusivities, which we multiplied by our own heat capacities. For 19 oxide and nitride films the median was 0.8 too, but that range was 0.5 to 1.6, and it predicted the changes between one laboratory's films no better than assuming none. In–Zn and In–Ga–Zn oxides read 0.45 to 0.75, and no oxide of Hf or Zr could be checked. Other temperatures are nearly unchecked, and the cold values can be much lower still, as Si₃N₄'s was at 100 K.", "at_300_k_w_per_m_k": 0.679, "along_x_y_and_z_at_300_k_w_per_m_k": [0.706, 0.757, 0.574], "by_temperature_w_per_m_k": {"100 K": 0.341, "150 K": 0.462, "200 K": 0.553, "250 K": 0.623, "300 K": 0.679, "400 K": 0.763, "500 K": 0.822, "600 K": 0.864}}, "dielectric_response": {"method": "Perturbation theory in r²SCAN+rVV10 by our DFT code, on a shifted 2×2×2 mesh, with the ions' part from the harmonic modes at Γ. One soft mode can dominate that part in a cell.", "known_error": "These weren't themselves checked against measurements. In 356 oxide cells both constants were a median 2% above those of a method in VASP, whose static constant erred by about 25% against measured oxides. That one was 1.6 to 1.8 times too high for five of nine films with much La or Zr, and only 0.4 to 0.6 of the four highest measured constants, those of Nb₂O₅, SrTa₂O₆, LaLuO₃ and a bismuth borate.", "electronic_dielectric_constant": 2.14, "static_dielectric_constant": 3.57, "mean_born_charges_e": {"B": 2.19, "O": -1.54, "Si": 3.26}}, "notes_on_the_results": {"caution": ["In this cell, as last relaxed in r²SCAN+rVV10 by our DFT code, boron has only two neighbours within 2 Å at 1 of 22 sites. The learned potential's fast quench often leaves such atoms, which a real glass needn't have. In r²SCAN+rVV10, cells with them typically have a harmonic mode at 1,800 to 2,100 cm⁻¹, which cells without them lack."]}, "run_times": ["r²SCAN+rVV10 relaxation, perturbation theory with a field and Allen–Feldman sums in our DFT code (103 atoms): 425 s on 16 vCPUs (AMD EPYC)."]}